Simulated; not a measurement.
{"formula": "La3Pd2Ge7", "space_group": "P2/m", "property": "plasma frequency and Fermi velocity", "method": {"name": "r²SCAN", "program": "The DFT code and BoltzTraP2 26.3.1", "known_error": "In our tests on 28 metals, its plasma frequencies missed the measured ones by 13% in the median and were mostly too high, most of all in the magnets Fe and FeSn, at 1.7 and 2.6 times the measured."}, "notes": ["BoltzTraP2 interpolated the bands from 4875 irreducible k-points. The sums over the Fermi surface are at 300 K, without spin–orbit coupling. The plasma frequency is Drude's, unscreened. All electrons are taken to have one mean free path λ, which isn't calculated. Correlations that make electrons heavier are left out."], "structure": {"cell": {"a": 4.415, "b": 4.395, "c": 13.401, "beta": 98.7}, "sites": [["La", "1a", 0, 0, 0], ["La", "2n", 0.3093, 0.5, 0.6348], ["Pd", "2m", 0.1184, 0, 0.2607], ["Ge", "1e", 0.5, 0.5, 0], ["Ge", "2m", 0.2267, 0, 0.4487], ["Ge", "2m", 0.4159, 0, 0.8286], ["Ge", "2n", 0.154, 0.5, 0.171]], "relaxed_in": "r²SCAN", "starting_structure": "a calculated one from the Alexandria database"}, "values": {"plasma_frequency_eV": 3.33, "rms_fermi_velocity_1e5_m_per_s": 5.23, "resistivity_times_mean_free_path_1e-16_ohm_m2": 24.8, "lowest_plasma_frequency_eV": 2.55, "highest_plasma_frequency_eV": 3.77, "resistivity_times_mean_free_path_along_best_axis_1e-16_ohm_m2": 19.1, "resistivity_times_mean_free_path_along_worst_axis_1e-16_ohm_m2": 40.5}, "ground_state": {"method": "r²SCAN", "program": "dft", "energy_above_hull_meV_per_atom": 59, "magnetic_order": "none"}, "notes_on_the_results": {"notes": ["The plasma frequency is 3.77 eV along a, 3.53 along b and 2.55 normal to the ab plane, with a root mean square of 3.33. On their own k-mesh, these sums have 0.33 states per eV and atom at the Fermi level.", "The resistivity times λ is 19.1 × 10⁻¹⁶ Ω m² along a, 22.7 along b and 40.5 normal to the ab plane, with a harmonic mean of 24.8."]}, "run_times": {"this_property": ["r²SCAN single point with band energies, 13 runs (12 atoms, 168 k-points): from 16 s (bands at 98 k-points) to 69 s (bands at 873 k-points) on 16 vCPUs, summing to 9.5 min.", "BoltzTraP2, band interpolation and Boltzmann transport, 4 runs (12 atoms, 6 bands): from 2 s (98 irreducible k-points) to 13 s (1,746 irreducible k-points) on 4 vCPUs (Intel Xeon), summing to 23 s.", "BoltzTraP2, band interpolation and Boltzmann transport (12 atoms, 6 bands, 4,875 irreducible k-points): 56 s on 32 vCPUs (Intel Xeon).", "Together these used 3.1 vCPU-hours."]}}